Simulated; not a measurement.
{"formula": "Ca2MoO4", "space_group": "Pbca", "property": "magnetic ordering temperature, exchange couplings and magnons", "method": {"name": "r²SCAN linear response, with a classical Monte Carlo", "program": "The DFT code and UppASD 6.0.2"}, "notes": ["These values belong to the calculated collinear order, which may well not be the real one, and another order would have others.", "The spins are turned slightly, with all the electrons free to relax, and the energy is mapped on E = −Σ J e·e over pairs of unit vectors, so a positive J favours parallel spins.", "The magnons are from linear spin-wave theory without anisotropy.", "The response leaves out the U with which the crystal was relaxed.", "The Curie–Weiss temperature is much rougher than an ordering temperature, and can have the wrong sign where couplings compete.", "A coupling's neighbours are the number of such pairs that an atom of its first site has, on average.", "With the same couplings, quantum spins S would have mean-field and Curie–Weiss temperatures (S + 1)/S times as large as these classical ones.", "The remaining notes are on the crystal's structure and ground state.", "The gap in r²SCAN+U may be too narrow, but a U on Mo or W can also open a gap in a crystal that is really a metal.", "r²SCAN+U can choose the wrong magnetic order, or give one to a crystal that really has none."], "caution": "Some of these results are doubtful; see the notes after them.", "values": {"neel_temperature_K": 61, "mean_field_temperature_K": 90, "curie_weiss_temperature_K": -19, "model_keeps_the_order": true, "magnon_bandwidth_meV": 32, "fastest_magnon_speed_km_per_s": 12, "slowest_magnon_speed_km_per_s": 2.4, "mean_spins_with_what_they_induce_μB": {"Mo": 1.8}, "chief_couplings": [{"pair": "Mo–Mo", "distance_Å": 3.98, "neighbours": 4, "spins": "opposed", "J_meV": -3.29}, {"pair": "Mo–Mo", "distance_Å": 5.58, "neighbours": 2, "spins": "parallel", "J_meV": 1.48}, {"pair": "Mo–Mo", "distance_Å": 5.69, "neighbours": 2, "spins": "parallel", "J_meV": 1.25}, {"pair": "Mo–Mo", "distance_Å": 6.46, "neighbours": 4, "spins": "parallel", "J_meV": 0.15}, {"pair": "Mo–Mo", "distance_Å": 6.48, "neighbours": 4, "spins": "opposed", "J_meV": 0.1}, {"pair": "Mo–Mo", "distance_Å": 7.97, "neighbours": 2, "spins": "parallel", "J_meV": 1.92}, {"pair": "Mo–Mo", "distance_Å": 7.97, "neighbours": 2, "spins": "parallel", "J_meV": -0.29}, {"pair": "Mo–Mo", "distance_Å": 8.83, "neighbours": 4, "spins": "opposed", "J_meV": -0.17}]}, "structure": {"cell": {"a": 5.575, "b": 5.692, "c": 11.647}, "sites": [["Ca", "8c", 0.0089, 0.0553, 0.35], ["Mo", "4a", 0, 0, 0], ["O", "8c", 0.0875, 0.0356, 0.8334], ["O", "8c", 0.1971, 0.2103, 0.5333]], "relaxed_in": "r²SCAN+U (U = 2.7 eV on Mo)", "starting_structure": "a calculated one from the Alexandria database"}, "ground_state": {"method": "r²SCAN+U", "program": "dft", "energy_above_hull_meV_per_atom": 22, "magnetic_order": "antiferromagnetic"}, "notes_on_the_results": {"notes": ["In this calculation it is an insulator.", "All of one atom's couplings add up to: Mo +23.2 meV. In such a sum each counts as positive where it favours this order. The model fades them out between 7 and 14 Å, and each sum is of the faded ones, though the chief couplings are given whole. In the model, parallel spins lie 14 meV per spin above this order, with the structure held.", "In the model this order is stable against every small turn, so no spiral, canting or other order lies lower.", "In one direction its order has next to no stiffness, since its layers or chains are hardly coupled or since couplings cancel, and a lone layer or chain of such spins never quite orders. So the Monte Carlo's figure is only an estimate: the temperature at which the order spreads across the finite sample that was simulated, or across one of its layers. Whether and where the real crystal orders would depend on its anisotropy and on quantum fluctuations, which are left out.", "The response is on a k-mesh of 72 points, with a smearing of 0.05 eV.", "Moments on 4d and 5d elements, here Mo, often shrink when they're turned far, which this model leaves out."]}, "run_times": {"this_property": ["r²SCAN single point (28 atoms, 48 k-points, spin-polarised, light settings): 14 s on 16 vCPUs (AMD EPYC).", "r²SCAN single point with exchange couplings (28 atoms, 72 k-points, spin-polarised): 8.7 min on 16 vCPUs (Intel Xeon).", "UppASD, classical Heisenberg Monte Carlo temperature scan with the model's ground state and spin waves (4 spins and 236 couplings per cell, supercells of some thousands of spins): 5.0 min on 2 vCPUs (AMD EPYC).", "Together these used 2.5 vCPU-hours."]}}